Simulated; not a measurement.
{"material": "amorphous Sn₄₀In₂₈Al₂₅Ga₇ oxide", "nominal_atomic_percent": {"Al": 9.26, "Ga": 2.59, "In": 10.37, "O": 62.96, "Sn": 14.81}, "how_its_cells_were_made": "The learned potential PET-MAD-S 1.6 cooled 6 melts of about 100 atoms (starting temperature 3500 to 4100 K) at 78 to 240 K/ps, with its pressure corrected to DFT's, to 45% of their starting temperature, and then to 300 K in a few ps. VASP, in r²SCAN+rVV10 without spin, then relaxed each glass's atoms and volume at 0 K. Springs kept the hot anions from pairing. So fast a quench leaves more disorder than a real glass has, and the composition may really crystallise or unmix.", "cell": "Number 4 of 6. One cell's values scatter about the glass's.", "atoms_in_the_cell": {"Al": 10, "Ga": 2, "In": 10, "O": 63, "Sn": 15}, "structure": {"method": "A learned potential's quench, last relaxed in r²SCAN+rVV10 by our DFT code.", "cubic_cell_side_angstrom": 10.662, "positions_angstrom": {"Al": [[3.92, 2.02, 5.22], [1.62, 8.58, 3.91], [7.34, 9.78, 7.02], [3.24, 0.39, 2.94], [5.34, 2.24, 2.47], [5.0, 0.44, 8.02], [0.15, 1.21, 9.57], [4.35, 0.51, 0.46], [8.62, 4.56, 5.89], [1.29, 5.81, 2.62]], "Ga": [[5.08, 8.05, 8.28], [9.83, 7.45, 3.34]], "In": [[8.0, 6.8, 8.19], [10.4, 9.55, 7.01], [6.95, 10.11, 2.88], [2.23, 8.95, 8.88], [2.15, 6.55, 6.09], [0.72, 10.24, 1.34], [1.37, 2.69, 3.82], [1.98, 3.05, 0.55], [5.21, 4.97, 6.11], [4.39, 5.64, 2.98]], "O": [[1.04, 8.0, 7.49], [9.83, 2.5, 8.8], [1.54, 2.65, 8.83], [3.99, 9.5, 7.67], [1.19, 0.13, 8.46], [2.69, 0.97, 1.14], [7.32, 5.72, 6.52], [3.59, 4.19, 10.43], [5.44, 2.93, 5.36], [5.27, 2.09, 0.72], [8.02, 3.03, 6.82], [6.14, 6.02, 4.17], [5.16, 7.17, 1.58], [2.89, 9.24, 2.72], [6.03, 0.2, 6.32], [9.18, 5.34, 9.12], [3.52, 5.33, 4.87], [9.24, 0.04, 2.4], [0.4, 8.61, 2.58], [3.71, 2.28, 3.36], [8.71, 10.55, 7.97], [8.8, 6.05, 4.31], [9.99, 2.26, 3.58], [4.06, 1.11, 9.44], [5.85, 8.85, 4.13], [4.16, 6.62, 7.25], [6.41, 9.69, 8.66], [8.27, 8.43, 3.53], [4.95, 0.3, 2.27], [6.11, 6.84, 9.26], [3.5, 7.31, 9.68], [3.83, 1.38, 6.95], [2.88, 8.31, 5.19], [1.71, 8.82, 0.18], [8.43, 7.97, 9.88], [2.75, 6.45, 1.94], [7.79, 6.16, 1.34], [1.6, 4.1, 2.4], [1.83, 5.33, 7.83], [8.05, 1.38, 10.61], [1.04, 6.73, 4.16], [6.04, 8.27, 6.55], [8.3, 0.23, 5.2], [4.48, 9.46, 0.01], [5.71, 4.06, 2.49], [6.97, 1.62, 3.15], [10.13, 10.34, 10.25], [1.35, 0.59, 3.31], [10.21, 4.72, 6.58], [7.14, 9.44, 0.91], [6.85, 3.98, 9.74], [3.69, 0.29, 4.71], [6.23, 1.7, 8.41], [10.37, 6.18, 1.96], [8.48, 8.31, 6.65], [7.95, 3.68, 4.5], [0.58, 4.59, 10.42], [2.3, 2.81, 5.62], [8.69, 3.84, 1.61], [0.16, 9.2, 4.95], [0.29, 0.9, 6.13], [0.21, 1.85, 0.65], [4.59, 4.09, 7.97]], "Sn": [[3.5, 5.5, 8.87], [9.05, 1.9, 1.72], [7.28, 7.49, 5.01], [1.89, 1.56, 7.17], [5.09, 2.96, 9.61], [8.17, 10.05, 9.92], [3.41, 8.16, 1.05], [6.69, 7.57, 0.4], [0.22, 4.29, 8.4], [10.15, 0.32, 4.29], [9.47, 5.32, 0.44], [7.9, 2.61, 8.81], [7.18, 1.93, 5.29], [4.54, 9.37, 5.54], [7.49, 4.9, 2.99]]}}, "density": {"method": "The volume that VASP's r²SCAN+rVV10 gave after the learned potential's quench.", "known_error": "It was 4% from the measured density (root mean square) in 45 oxide glasses and dense films.", "g_per_cm3": 5.95}, "thermal_conductivity": {"method": "Calculated by the harmonic theory of Allen and Feldman, in r²SCAN+rVV10 without spin, by our plane-wave PAW DFT code. That relaxed the cell's atoms again at its volume, to 0.003 eV/Å, and found its force constants by perturbation theory, at 500 eV and Γ. They were interpolated to 4×4×4 wavevectors, with the long-ranged forces of the Born charges. A mode's diffusivity sums its couplings to the others by the heat flux, and we gave that sum's delta function a Gaussian's standard deviation of 1.2 meV, which is four spacings of the lower half of the modes. The modes have Bose–Einstein statistics, and the structure is frozen at every temperature. Anharmonicity, the long free paths of sound waves, any electrons' heat and a film's interfaces are left out.", "known_error": "It usually reads low, and it failed its check on films. For about 55 bulk oxide glasses at room temperature, it gave a median 0.8 of the measured value, and 0.65 to 1.1 for eight in ten. About a quarter of those were measured as diffusivities, which we multiplied by our own heat capacities. For 19 oxide and nitride films the median was 0.8 too, but that range was 0.5 to 1.6, and it predicted the changes between one laboratory's films no better than assuming none. In–Zn and In–Ga–Zn oxides read 0.45 to 0.75, and no oxide of Hf or Zr could be checked. Other temperatures are nearly unchecked, and the cold values can be much lower still, as Si₃N₄'s was at 100 K.", "at_300_k_w_per_m_k": 0.819, "along_x_y_and_z_at_300_k_w_per_m_k": [0.785, 0.779, 0.894], "by_temperature_w_per_m_k": {"100 K": 0.409, "150 K": 0.563, "200 K": 0.677, "250 K": 0.76, "300 K": 0.819, "400 K": 0.893, "500 K": 0.934, "600 K": 0.959}}, "dielectric_response": {"method": "Perturbation theory in r²SCAN+rVV10 by our DFT code, on a shifted 2×2×2 mesh, with the ions' part from the harmonic modes at Γ. One soft mode can dominate that part in a cell.", "known_error": "These weren't themselves checked against measurements. In 356 oxide cells both constants were a median 2% above those of a method in VASP, whose static constant erred by about 25% against measured oxides. That one was 1.6 to 1.8 times too high for five of nine films with much La or Zr, and only 0.4 to 0.6 of the four highest measured constants, those of Nb₂O₅, SrTa₂O₆, LaLuO₃ and a bismuth borate.", "electronic_dielectric_constant": 3.96, "static_dielectric_constant": 15.6, "mean_born_charges_e": {"Al": 2.92, "Ga": 3.21, "In": 3.35, "O": -2.04, "Sn": 3.97}}, "notes_on_the_results": {"remarks": ["1 of the 6 melts showed Bragg peaks at first, and ended amorphous only when cooled again, faster."]}, "run_times": ["r²SCAN+rVV10 relaxation, perturbation theory with a field and Allen–Feldman sums in our DFT code (100 atoms): 578 s on 16 vCPUs (Intel Xeon)."]}